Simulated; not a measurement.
{"formula": "BaTi2O5", "space_group": "C2/m", "property": "shifts of the vibrations at Γ with pressure", "method": {"name": "harmonic modes at Γ, from force constants by perturbation theory in r²SCAN, in cells with 2% less and more volume, with the shape and atoms relaxed", "program": "The DFT code, with our own scripts for the modes and their slopes", "known_error": "In our tests on 14 insulators without moments, half of 62 measured slopes, all under 10 cm⁻¹ per GPa, were met within 0.4, and nine in ten within 1.1."}, "notes": ["A Grüneisen parameter is −d ln ν/d ln V, and a slope is that times the frequency over the bulk modulus, both at zero pressure and 0 K.", "A line whose frequency is imaginary or zero is given no shift.", "In our tests, two codes' Grüneisen parameters differed by up to 0.15 for lines above 170 cm⁻¹, and mostly by up to 0.4 for those from 90 to 150, and none under 90 was compared. For a line near 90 cm⁻¹ that pressure softens fast, they were −5.9 and −4.4.", "Polar modes are taken at their transverse frequencies.", "The cell's angles change too, so the axes' changes needn't add up to the volume's.", "A negative frequency is an imaginary one.", "The remaining notes are on the crystal's structure and ground state.", "A measured crystal that otherwise matches it is reported with a distortion to a lower symmetry, which the calculated one lacks.", "A real form can lie above another if it is made at high pressure or temperature. DFT can also misrank two forms, as r²SCAN puts rutile above anatase, and hcp Co above bcc.", "The gap in r²SCAN is typically 20 to 30% too narrow, by our tests."], "caution": "Some of these results are doubtful; see the notes after them.", "structure": {"cell": {"a": 16.938, "b": 3.885, "c": 9.525, "beta": 103.04}, "sites": [["Ba", "2a", 0, 0, 0], ["Ba", "4i", 0.1311, 0, 0.4843], ["Ti", "4i", 0.2945, 0, 0.1267], ["Ti", "4i", 0.3331, 0, 0.8031], ["Ti", "4i", 0.4617, 0, 0.2907], ["O", "2d", 0, 0.5, 0.5], ["O", "4i", 0.0344, 0, 0.7085], ["O", "4i", 0.1756, 0, 0.1619], ["O", "4i", 0.2353, 0, 0.8996], ["O", "4i", 0.2887, 0, 0.6221], ["O", "4i", 0.3479, 0, 0.3133], ["O", "4i", 0.3923, 0, 0.0747], ["O", "4i", 0.4417, 0, 0.7882]], "relaxed_in": "r²SCAN", "starting_structure": "a calculated one from the Materials Project"}, "values": {"highest_mode_slope_cm-1_per_GPa": null, "highest_mode_gruneisen_parameter": null, "least_gruneisen_parameter_of_modes_from_50_cm-1": null, "modes": [{"frequency_cm-1": -239, "symmetry": "Au", "allowed_in": "infrared", "gruneisen_parameter": null, "slope_cm-1_per_GPa": null, "kinetic_energy_and_motion": "Ti 63%, O 37%; stretches Ti–O"}, {"frequency_cm-1": -220, "symmetry": "Bg", "allowed_in": "Raman", "gruneisen_parameter": null, "slope_cm-1_per_GPa": null, "kinetic_energy_and_motion": "Ti 77%, O 23%; stretches Ti–O"}, {"frequency_cm-1": 61, "symmetry": "Bu", "allowed_in": "infrared", "gruneisen_parameter": null, "slope_cm-1_per_GPa": null, "kinetic_energy_and_motion": "Ba 54%, Ti 27%, O 19%"}, {"frequency_cm-1": 84, "symmetry": "Bu", "allowed_in": "infrared", "gruneisen_parameter": null, "slope_cm-1_per_GPa": null, "kinetic_energy_and_motion": "Ba 83%"}, {"frequency_cm-1": 89, "symmetry": "Ag", "allowed_in": "Raman", "gruneisen_parameter": null, "slope_cm-1_per_GPa": null, "kinetic_energy_and_motion": "Ba 95%"}, {"frequency_cm-1": 95, "symmetry": "Bg", "allowed_in": "Raman", "gruneisen_parameter": null, "slope_cm-1_per_GPa": null, "kinetic_energy_and_motion": "Ba 95%"}, {"frequency_cm-1": 98, "symmetry": "Au", "allowed_in": "infrared", "gruneisen_parameter": null, "slope_cm-1_per_GPa": null, "kinetic_energy_and_motion": "Ba 97%"}, {"frequency_cm-1": 100, "symmetry": "Ag", "allowed_in": "Raman", "gruneisen_parameter": null, "slope_cm-1_per_GPa": null, "kinetic_energy_and_motion": "Ba 86%"}, {"frequency_cm-1": 110, "symmetry": "Bu", "allowed_in": "infrared", "gruneisen_parameter": null, "slope_cm-1_per_GPa": null, "kinetic_energy_and_motion": "Ba 51%, O 26%, Ti 23%"}, {"frequency_cm-1": 115, "symmetry": "Bu", "allowed_in": "infrared", "gruneisen_parameter": null, "slope_cm-1_per_GPa": null, "kinetic_energy_and_motion": "Ba 55%, O 41%"}, {"frequency_cm-1": 128, "symmetry": "Au", "allowed_in": "infrared", "gruneisen_parameter": null, "slope_cm-1_per_GPa": null, "kinetic_energy_and_motion": "Ba 49%, Ti 39%"}, {"frequency_cm-1": 130, "symmetry": "Ag", "allowed_in": "Raman", "gruneisen_parameter": null, "slope_cm-1_per_GPa": null, "kinetic_energy_and_motion": "Ti 57%, O 40%"}, {"frequency_cm-1": 147, "symmetry": "Bu", "allowed_in": "infrared", "gruneisen_parameter": null, "slope_cm-1_per_GPa": null, "kinetic_energy_and_motion": "Ba 37%, Ti 36%, O 27%"}, {"frequency_cm-1": 152, "symmetry": "Bg", "allowed_in": "Raman", "gruneisen_parameter": null, "slope_cm-1_per_GPa": null, "kinetic_energy_and_motion": "Ti 75%, O 24%"}, {"frequency_cm-1": 155, "symmetry": "Bu", "allowed_in": "infrared", "gruneisen_parameter": null, "slope_cm-1_per_GPa": null, "kinetic_energy_and_motion": "Ti 52%, O 37%"}, {"frequency_cm-1": 173, "symmetry": "Au", "allowed_in": "infrared", "gruneisen_parameter": null, "slope_cm-1_per_GPa": null, "kinetic_energy_and_motion": "O 50%, Ti 44%"}, {"frequency_cm-1": 173, "symmetry": "Bu", "allowed_in": "infrared", "gruneisen_parameter": null, "slope_cm-1_per_GPa": null, "kinetic_energy_and_motion": "O 57%, Ti 31%"}, {"frequency_cm-1": 177, "symmetry": "Ag", "allowed_in": "Raman", "gruneisen_parameter": null, "slope_cm-1_per_GPa": null, "kinetic_energy_and_motion": "Ti 55%, O 41%"}, {"frequency_cm-1": 199, "symmetry": "Au", "allowed_in": "infrared", "gruneisen_parameter": null, "slope_cm-1_per_GPa": null, "kinetic_energy_and_motion": "Ti 85%"}, {"frequency_cm-1": 204, "symmetry": "Ag", "allowed_in": "Raman", "gruneisen_parameter": null, "slope_cm-1_per_GPa": null, "kinetic_energy_and_motion": "Ti 57%, O 40%"}, {"frequency_cm-1": 210, "symmetry": "Bg", "allowed_in": "Raman", "gruneisen_parameter": null, "slope_cm-1_per_GPa": null, "kinetic_energy_and_motion": "Ti 80%, O 18%"}, {"frequency_cm-1": 221, "symmetry": "Ag", "allowed_in": "Raman", "gruneisen_parameter": null, "slope_cm-1_per_GPa": null, "kinetic_energy_and_motion": "O 77%, Ti 20%"}, {"frequency_cm-1": 221, "symmetry": "Bg", "allowed_in": "Raman", "gruneisen_parameter": null, "slope_cm-1_per_GPa": null, "kinetic_energy_and_motion": "O 62%, Ti 37%"}, {"frequency_cm-1": 230, "symmetry": "Bu", "allowed_in": "infrared", "gruneisen_parameter": null, "slope_cm-1_per_GPa": null, "kinetic_energy_and_motion": "O 84%"}, {"frequency_cm-1": 233, "symmetry": "Ag", "allowed_in": "Raman", "gruneisen_parameter": null, "slope_cm-1_per_GPa": null, "kinetic_energy_and_motion": "O 56%, Ti 42%"}, {"frequency_cm-1": 262, "symmetry": "Bu", "allowed_in": "infrared", "gruneisen_parameter": null, "slope_cm-1_per_GPa": null, "kinetic_energy_and_motion": "O 88%"}, {"frequency_cm-1": 268, "symmetry": "Au", "allowed_in": "infrared", "gruneisen_parameter": null, "slope_cm-1_per_GPa": null, "kinetic_energy_and_motion": "O 99%"}, {"frequency_cm-1": 272, "symmetry": "Bu", "allowed_in": "infrared", "gruneisen_parameter": null, "slope_cm-1_per_GPa": null, "kinetic_energy_and_motion": "O 76%, Ti 23%"}, {"frequency_cm-1": 278, "symmetry": "Bg", "allowed_in": "Raman", "gruneisen_parameter": null, "slope_cm-1_per_GPa": null, "kinetic_energy_and_motion": "O 95%"}, {"frequency_cm-1": 278, "symmetry": "Ag", "allowed_in": "Raman", "gruneisen_parameter": null, "slope_cm-1_per_GPa": null, "kinetic_energy_and_motion": "O 70%, Ti 29%"}, {"frequency_cm-1": 291, "symmetry": "Au", "allowed_in": "infrared", "gruneisen_parameter": null, "slope_cm-1_per_GPa": null, "kinetic_energy_and_motion": "O 85%"}, {"frequency_cm-1": 296, "symmetry": "Ag", "allowed_in": "Raman", "gruneisen_parameter": null, "slope_cm-1_per_GPa": null, "kinetic_energy_and_motion": "O 75%, Ti 24%"}, {"frequency_cm-1": 306, "symmetry": "Bu", "allowed_in": "infrared", "gruneisen_parameter": null, "slope_cm-1_per_GPa": null, "kinetic_energy_and_motion": "O 66%, Ti 33%"}, {"frequency_cm-1": 308, "symmetry": "Ag", "allowed_in": "Raman", "gruneisen_parameter": null, "slope_cm-1_per_GPa": null, "kinetic_energy_and_motion": "O 76%, Ti 23%"}, {"frequency_cm-1": 312, "symmetry": "Bg", "allowed_in": "Raman", "gruneisen_parameter": null, "slope_cm-1_per_GPa": null, "kinetic_energy_and_motion": "O 92%"}, {"frequency_cm-1": 317, "symmetry": "Au", "allowed_in": "infrared", "gruneisen_parameter": null, "slope_cm-1_per_GPa": null, "kinetic_energy_and_motion": "O 93%"}, {"frequency_cm-1": 326, "symmetry": "Bg", "allowed_in": "Raman", "gruneisen_parameter": null, "slope_cm-1_per_GPa": null, "kinetic_energy_and_motion": "O 92%"}, {"frequency_cm-1": 328, "symmetry": "Au", "allowed_in": "infrared", "gruneisen_parameter": null, "slope_cm-1_per_GPa": null, "kinetic_energy_and_motion": "O 94%"}, {"frequency_cm-1": 328, "symmetry": "Bu", "allowed_in": "infrared", "gruneisen_parameter": null, "slope_cm-1_per_GPa": null, "kinetic_energy_and_motion": "O 73%, Ti 27%"}, {"frequency_cm-1": 343, "symmetry": "Ag", "allowed_in": "Raman", "gruneisen_parameter": null, "slope_cm-1_per_GPa": null, "kinetic_energy_and_motion": "O 80%, Ti 20%"}, {"frequency_cm-1": 349, "symmetry": "Bu", "allowed_in": "infrared", "gruneisen_parameter": null, "slope_cm-1_per_GPa": null, "kinetic_energy_and_motion": "Ti 50%, O 49%"}, {"frequency_cm-1": 351, "symmetry": "Ag", "allowed_in": "Raman", "gruneisen_parameter": null, "slope_cm-1_per_GPa": null, "kinetic_energy_and_motion": "O 67%, Ti 33%"}, {"frequency_cm-1": 358, "symmetry": "Bu", "allowed_in": "infrared", "gruneisen_parameter": null, "slope_cm-1_per_GPa": null, "kinetic_energy_and_motion": "O 87%"}, {"frequency_cm-1": 372, "symmetry": "Ag", "allowed_in": "Raman", "gruneisen_parameter": null, "slope_cm-1_per_GPa": null, "kinetic_energy_and_motion": "O 78%, Ti 22%"}, {"frequency_cm-1": 385, "symmetry": "Au", "allowed_in": "infrared", "gruneisen_parameter": null, "slope_cm-1_per_GPa": null, "kinetic_energy_and_motion": "O 94%; stretches Ti–O"}, {"frequency_cm-1": 398, "symmetry": "Bu", "allowed_in": "infrared", "gruneisen_parameter": null, "slope_cm-1_per_GPa": null, "kinetic_energy_and_motion": "O 92%"}, {"frequency_cm-1": 409, "symmetry": "Ag", "allowed_in": "Raman", "gruneisen_parameter": null, "slope_cm-1_per_GPa": null, "kinetic_energy_and_motion": "O 52%, Ti 47%"}, {"frequency_cm-1": 415, "symmetry": "Bg", "allowed_in": "Raman", "gruneisen_parameter": null, "slope_cm-1_per_GPa": null, "kinetic_energy_and_motion": "O 94%; stretches Ti–O"}, {"frequency_cm-1": 422, "symmetry": "Bu", "allowed_in": "infrared", "gruneisen_parameter": null, "slope_cm-1_per_GPa": null, "kinetic_energy_and_motion": "O 54%, Ti 44%"}, {"frequency_cm-1": 428, "symmetry": "Ag", "allowed_in": "Raman", "gruneisen_parameter": null, "slope_cm-1_per_GPa": null, "kinetic_energy_and_motion": "O 87%"}, {"frequency_cm-1": 440, "symmetry": "Bg", "allowed_in": "Raman", "gruneisen_parameter": null, "slope_cm-1_per_GPa": null, "kinetic_energy_and_motion": "O 97%; stretches Ti–O"}, {"frequency_cm-1": 457, "symmetry": "Bu", "allowed_in": "infrared", "gruneisen_parameter": null, "slope_cm-1_per_GPa": null, "kinetic_energy_and_motion": "O 82%, Ti 17%"}, {"frequency_cm-1": 458, "symmetry": "Au", "allowed_in": "infrared", "gruneisen_parameter": null, "slope_cm-1_per_GPa": null, "kinetic_energy_and_motion": "O 97%; stretches Ti–O"}, {"frequency_cm-1": 479, "symmetry": "Ag", "allowed_in": "Raman", "gruneisen_parameter": null, "slope_cm-1_per_GPa": null, "kinetic_energy_and_motion": "O 94%"}, {"frequency_cm-1": 484, "symmetry": "Ag", "allowed_in": "Raman", "gruneisen_parameter": null, "slope_cm-1_per_GPa": null, "kinetic_energy_and_motion": "O 61%, Ti 38%"}, {"frequency_cm-1": 497, "symmetry": "Bu", "allowed_in": "infrared", "gruneisen_parameter": null, "slope_cm-1_per_GPa": null, "kinetic_energy_and_motion": "O 97%"}, {"frequency_cm-1": 525, "symmetry": "Ag", "allowed_in": "Raman", "gruneisen_parameter": null, "slope_cm-1_per_GPa": null, "kinetic_energy_and_motion": "O 72%, Ti 27%"}, {"frequency_cm-1": 538, "symmetry": "Bu", "allowed_in": "infrared", "gruneisen_parameter": null, "slope_cm-1_per_GPa": null, "kinetic_energy_and_motion": "O 65%, Ti 35%; stretches Ti–O"}, {"frequency_cm-1": 544, "symmetry": "Au", "allowed_in": "infrared", "gruneisen_parameter": null, "slope_cm-1_per_GPa": null, "kinetic_energy_and_motion": "O 99%; stretches Ti–O"}, {"frequency_cm-1": 586, "symmetry": "Bu", "allowed_in": "infrared", "gruneisen_parameter": null, "slope_cm-1_per_GPa": null, "kinetic_energy_and_motion": "O 89%; stretches Ti–O"}, {"frequency_cm-1": 593, "symmetry": "Bg", "allowed_in": "Raman", "gruneisen_parameter": null, "slope_cm-1_per_GPa": null, "kinetic_energy_and_motion": "O 100%; stretches Ti–O"}, {"frequency_cm-1": 644, "symmetry": "Bu", "allowed_in": "infrared", "gruneisen_parameter": null, "slope_cm-1_per_GPa": null, "kinetic_energy_and_motion": "O 76%, Ti 24%; stretches Ti–O"}, {"frequency_cm-1": 655, "symmetry": "Ag", "allowed_in": "Raman", "gruneisen_parameter": null, "slope_cm-1_per_GPa": null, "kinetic_energy_and_motion": "O 78%, Ti 22%; stretches Ti–O"}, {"frequency_cm-1": 691, "symmetry": "Bu", "allowed_in": "infrared", "gruneisen_parameter": null, "slope_cm-1_per_GPa": null, "kinetic_energy_and_motion": "O 91%; stretches Ti–O"}, {"frequency_cm-1": 700, "symmetry": "Ag", "allowed_in": "Raman", "gruneisen_parameter": null, "slope_cm-1_per_GPa": null, "kinetic_energy_and_motion": "O 92%; stretches Ti–O"}, {"frequency_cm-1": 754, "symmetry": "Bu", "allowed_in": "infrared", "gruneisen_parameter": null, "slope_cm-1_per_GPa": null, "kinetic_energy_and_motion": "O 86%; stretches Ti–O"}, {"frequency_cm-1": 785, "symmetry": "Ag", "allowed_in": "Raman", "gruneisen_parameter": null, "slope_cm-1_per_GPa": null, "kinetic_energy_and_motion": "O 80%, Ti 19%; stretches Ti–O"}, {"frequency_cm-1": 836, "symmetry": "Bu", "allowed_in": "infrared", "gruneisen_parameter": null, "slope_cm-1_per_GPa": null, "kinetic_energy_and_motion": "O 80%, Ti 20%; stretches Ti–O"}, {"frequency_cm-1": 888, "symmetry": "Ag", "allowed_in": "Raman", "gruneisen_parameter": null, "slope_cm-1_per_GPa": null, "kinetic_energy_and_motion": "O 77%, Ti 23%; stretches Ti–O"}], "bulk_modulus_GPa": 133, "percent_change_of_axes_for_1_percent_of_volume": {"a": 0.23, "b": 0.14, "c": 0.62}}, "ground_state": {"method": "r²SCAN", "program": "dft", "energy_above_hull_meV_per_atom": 8, "magnetic_order": "none"}, "notes_on_the_results": {"notes": ["An imaginary frequency means that in r²SCAN the crystal would distort along that vibration. Moving the atoms along the vibration at 239i cm⁻¹ would lower the space group to C2.", "No shift counts as a value, since the structure is unstable as calculated.", "Its harmonic spectrum, by frozen waves, has a mode of 239i cm⁻¹ at Γ, so the crystal may distort at 0 K, and all of this is for the undistorted structure.", "The remaining notes are on the crystal's structure and ground state.", "Another structure of this formula, one from the Materials Project in space group Pnma, lies 6 meV per atom below the crystal."]}, "run_times": {"this_property": ["r²SCAN relaxation in a fixed cell, 9 runs (24 atoms, 144 k-points): from 29 s (6 steps) to 1.7 min (7 steps) on 16 vCPUs (Intel Xeon), summing to 10 min.", "r²SCAN DFPT Γ-point phonons with their ground state, 3 runs (24 atoms, 60 k-points): 65 to 78 s each on 16 vCPUs (AMD EPYC), summing to 3.5 min.", "Together these used 3.7 vCPU-hours."]}}